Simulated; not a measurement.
{"material": "amorphous Sb₂₂Ge₈Te₇₀", "family": "selector and phase-change alloys", "design": {"base": "Te", "second": "Ge", "second_percent": 8, "third": "Sb", "third_percent": 22, "fourth": null, "fourth_percent": 0}, "nominal_atomic_percent": {"Ge": 8.0, "Sb": 22.0, "Te": 70.0}, "method": "One cell of this glass, which learned potentials quenched from the melt and DFT then relaxed. One cell's values scatter about the glass's. The melts were cooled under a load, which was chosen to bring six trial glasses near their measured densities. So fast a quench leaves more disorder than a real glass has, and the composition may really crystallise or unmix. VASP then calculated the cells in r²SCAN+rVV10 at one k-point, without spin. A cell counts as relaxed if no force is over 0.15 eV/Å. A learned potential proposes how the ions follow a strain or a field, and directions in which it slides are pinned. That can leave one cell's modulus a fifth too high. The moduli are Voigt's averages, an upper bound. Neighbours are counted within 0.4 Å of the sum of their covalent radii but not across four-membered rings, and their means are over the atoms. The mean bond length averages each kind of bond's median. The formation energy is from the elements' crystals and molecules, whose runs had their own cutoff and k-meshes, with no correction. The electrons' responses are plain r²SCAN's. The spectrum is of independent electrons on a finer mesh, with the empty bands raised by HSE06's shift. Tauc's line is fitted where α is 100,000 to 400,000 per cm. The index is at 1550 nm, from that spectrum alone. The index leaves out the defects' absorption, below the Tauc gap or under 0.25 eV in r²SCAN. A nearly gapless cell's index can be a fifth from the others'.", "check_against_measurements": {"summary": "Against measurements on chalcogenide films and glasses, this method's mean error, and its root-mean-square error in a change, were: density 3% low and 4% (32 cases, and 1 with no value); Young's modulus 14% low and 20% (32 cases); index 7% high and 11% (18 cases); dielectric constant κ 4% high and 24% (8 cases, and 2 with no value); Tauc gap 22% low and 29% (27 cases). Over amorphous materials of all sorts, they were 1% high and 2% for 50 bond lengths, and 1% high and 13% for 53 coordination numbers. Between like materials the Tauc gap did no better than predicting no change. There were too few cases to judge dielectric constant κ. No formation energy or thermal conductivity was compared.", "properties": {"density": {"bar": "met", "least_change_taken_as_resolved": "10%"}, "Young's modulus": {"bar": "missed, with an error in a change of 20%, against a bar of 13% and 44% for predicting no change", "least_change_taken_as_resolved": "22%"}, "refractive index": {"bar": "missed, with an error in a change of 11%, against a bar of 3.5% and 22% for predicting no change", "least_change_taken_as_resolved": "13%"}, "mean bond length": {"bar": "missed, with an error in a change of 2.7% among films, against a bar of 2% and 22% for predicting no change", "least_change_taken_as_resolved": "4%"}, "mean coordination number": {"bar": "missed, with an error in a change of 13% (15% among films), against a bar of 10% and 69% for predicting no change", "least_change_taken_as_resolved": "17%"}}, "failed": {"Tauc gap, between like materials": "an error in a change of 29%, against a bar of 9% and 24% for predicting no change"}}, "atoms_in_the_cell": {"Ge": 8, "Sb": 22, "Te": 70}, "density_g_per_cm3": 5.773, "youngs_modulus_gpa": 21.534, "mean_coordination": 2.68, "mean_bond_length_angstrom": 2.857, "formation_energy_ev_per_atom": 0.024, "refractive_index": 4.943, "tauc_gap_ev": 0.345, "bulk_modulus_gpa": 17.852, "shear_modulus_gpa": 8.289, "hse06_gap_between_levels_at_gamma_ev": 0.342, "failures": ["It gave no response to a field. Its gap in r²SCAN is under 0.25 eV, which is too narrow for a finite field."], "structure_from_the_learned_potential": {"cubic_cell_side_angstrom": 15.032, "positions_angstrom": {"Ge": [[7.916, 0.483, 4.287], [8.738, 3.295, 7.303], [2.917, 7.793, 7.133], [1.563, 5.085, 5.551], [13.536, 0.588, 14.917], [0.131, 3.075, 6.19], [3.682, 9.626, 11.029], [2.188, 9.443, 14.243]], "Sb": [[11.152, 14.343, 12.096], [10.593, 3.114, 13.727], [14.605, 11.537, 5.869], [13.483, 8.35, 14.081], [0.483, 2.006, 2.791], [7.803, 4.218, 3.911], [11.781, 12.659, 8.318], [8.95, 8.257, 2.493], [4.361, 10.565, 2.452], [8.886, 5.272, 11.21], [0.119, 10.874, 9.912], [7.885, 14.165, 7.093], [0.402, 9.314, 2.812], [0.407, 14.98, 8.064], [4.389, 3.852, 2.381], [5.565, 14.339, 0.794], [4.033, 5.66, 10.865], [8.767, 9.156, 13.669], [2.281, 1.659, 14.182], [6.248, 2.807, 13.915], [9.721, 14.778, 0.872], [1.501, 13.334, 1.254]], "Te": [[8.992, 11.376, 7.128], [7.849, 12.438, 0.631], [5.69, 10.384, 9.563], [4.987, 13.07, 9.755], [13.088, 10.634, 12.335], [0.686, 14.319, 13.6], [14.092, 14.504, 2.51], [1.754, 12.01, 7.76], [5.779, 6.854, 9.001], [4.553, 8.326, 13.074], [8.198, 5.662, 6.33], [10.492, 0.145, 8.873], [1.809, 1.183, 5.68], [11.537, 5.941, 7.383], [13.343, 3.238, 4.325], [9.998, 5.595, 2.006], [9.599, 11.286, 10.112], [12.858, 1.529, 12.246], [14.954, 3.099, 0.127], [10.675, 9.687, 0.733], [8.887, 0.867, 13.096], [5.055, 0.245, 13.15], [5.753, 6.225, 3.246], [2.882, 8.188, 1.671], [13.158, 9.942, 7.734], [10.166, 13.812, 3.639], [2.852, 4.004, 8.913], [13.154, 13.973, 6.124], [2.216, 11.545, 11.93], [13.808, 6.532, 8.904], [14.0, 2.472, 8.415], [13.911, 6.99, 1.923], [6.679, 8.842, 5.262], [8.33, 11.597, 4.168], [13.857, 13.449, 10.268], [11.883, 13.249, 14.675], [4.04, 5.399, 6.568], [7.896, 14.195, 9.898], [5.687, 2.309, 5.113], [11.829, 6.221, 12.903], [0.878, 7.361, 13.101], [14.878, 10.846, 0.482], [7.373, 7.852, 11.174], [6.828, 8.429, 0.551], [2.043, 7.987, 9.682], [5.979, 13.121, 3.89], [9.944, 2.201, 5.27], [10.058, 3.191, 9.537], [6.29, 3.699, 11.183], [7.397, 1.623, 1.82], [3.997, 4.427, 14.639], [11.298, 9.111, 10.684], [0.571, 7.51, 5.907], [13.444, 4.881, 11.08], [4.018, 11.924, 15.009], [8.459, 5.114, 14.719], [12.503, 6.49, 4.331], [11.448, 2.24, 1.243], [2.413, 0.271, 10.247], [5.154, 13.368, 6.882], [9.543, 7.247, 9.056], [4.226, 9.821, 6.044], [11.232, 9.017, 4.916], [1.781, 4.893, 2.936], [1.573, 2.646, 11.326], [3.142, 0.741, 1.954], [2.3, 11.977, 3.816], [12.597, 10.715, 3.277], [8.083, 11.844, 12.973], [6.484, 1.992, 7.725]]}}, "structure_relaxed_by_dft": {"cubic_cell_side_angstrom": 15.193, "positions_angstrom": {"Ge": [[8.127, 0.409, 4.229], [8.873, 3.321, 7.178], [2.754, 7.997, 7.355], [1.668, 5.155, 5.667], [13.73, 0.523, 15.187], [0.205, 3.155, 6.209], [3.636, 9.707, 11.167], [2.195, 9.571, 14.387]], "Sb": [[11.228, 14.291, 12.389], [10.87, 2.921, 13.896], [14.752, 11.612, 5.951], [13.522, 8.881, 14.38], [0.6, 1.977, 2.848], [7.988, 4.248, 3.837], [12.014, 13.017, 8.321], [9.008, 8.318, 2.512], [4.623, 10.639, 2.33], [9.192, 5.593, 12.066], [0.067, 11.138, 10.118], [7.88, 14.208, 7.216], [0.543, 9.29, 2.854], [0.558, 0.007, 8.116], [4.424, 3.874, 2.327], [5.696, 14.43, 0.612], [4.143, 5.739, 11.017], [9.067, 9.332, 13.688], [2.282, 1.714, 14.295], [6.135, 2.787, 13.914], [9.86, 14.811, 0.992], [1.62, 13.506, 1.314]], "Te": [[8.914, 11.435, 7.372], [7.955, 12.521, 0.521], [5.634, 10.308, 9.588], [4.968, 13.094, 9.722], [13.097, 10.977, 12.415], [0.782, 14.44, 13.835], [14.425, 14.587, 2.612], [1.722, 12.024, 7.759], [5.828, 6.935, 9.097], [4.452, 8.4, 13.266], [8.342, 5.715, 6.265], [10.393, 0.459, 9.329], [1.981, 1.311, 5.733], [11.663, 6.122, 7.416], [13.568, 3.111, 4.324], [10.144, 5.744, 1.729], [9.767, 11.511, 10.147], [12.957, 1.376, 12.507], [15.115, 3.052, 0.194], [10.789, 10.001, 1.064], [9.052, 0.774, 13.358], [4.967, 0.293, 13.136], [5.871, 6.169, 3.151], [2.95, 8.273, 1.625], [13.078, 10.39, 7.931], [10.254, 13.748, 3.711], [2.838, 4.138, 9.077], [13.466, 14.132, 6.051], [2.259, 11.732, 12.047], [13.92, 6.564, 9.022], [14.267, 2.446, 8.447], [14.138, 7.004, 1.808], [6.399, 9.031, 5.172], [8.196, 11.59, 4.318], [14.057, 13.788, 10.276], [12.026, 13.261, 14.93], [4.082, 5.712, 6.855], [7.754, 14.506, 9.997], [5.963, 2.191, 4.963], [11.897, 6.51, 13.006], [0.615, 7.632, 13.324], [15.038, 10.96, 0.634], [7.641, 7.943, 11.594], [7.096, 8.666, 0.451], [1.915, 8.103, 9.926], [6.065, 13.267, 3.732], [10.102, 2.12, 5.223], [10.186, 3.202, 9.439], [6.419, 3.915, 11.339], [7.56, 1.523, 1.808], [3.931, 4.454, 14.737], [11.301, 9.2, 10.821], [0.515, 7.531, 5.987], [13.385, 4.99, 11.217], [4.07, 12.016, 15.111], [8.377, 5.054, 14.875], [12.752, 6.345, 4.122], [11.605, 2.178, 1.311], [2.469, 0.325, 10.401], [5.133, 13.536, 6.953], [9.7, 7.191, 9.239], [4.094, 10.085, 6.216], [11.479, 8.78, 5.064], [1.833, 4.908, 2.999], [1.582, 2.723, 11.437], [3.271, 0.675, 1.904], [2.445, 11.807, 3.795], [12.403, 10.682, 3.325], [8.165, 11.95, 13.005], [6.572, 2.131, 7.648]]}}, "run_times": ["melt and quench on a learned NEP in LAMMPS, and an anneal on PET-MAD-S 1.6, 6 runs (100 atoms): 693 to 1,348 s each on 4 vCPUs (AMD EPYC, Intel Xeon).", "r²SCAN+rVV10 relaxation in VASP, 3 runs (100 atoms): 1,289 to 2,481 s each on 16 vCPUs (AMD EPYC, Intel Xeon).", "a step, with no result, 2 runs: 122 to 226 s each on 16 vCPUs (AMD EPYC).", "r²SCAN+rVV10 elastic constants in VASP, 3 runs (100 atoms): 1,591 to 1,724 s each on 16 vCPUs (AMD EPYC).", "HSE06 levels in VASP, 2 runs (100 atoms): 260 to 270 s each on 16 vCPUs (AMD EPYC).", "r²SCAN optical spectrum in VASP, 2 runs (100 atoms): 678 to 971 s each on 16 vCPUs (AMD EPYC)."]}